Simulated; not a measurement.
{"material": "amorphous SiO₂/largely crystalline HfO₂ with an oxide layer of 50% Dy and 50% V", "family": "dipole layers between amorphous silica and largely crystalline hafnia", "design": {"dopant": "Dy", "codopant": "V", "share": 50}, "added_cations_1e14_per_cm2": {"Dy": 3.63, "V": 3.63}, "method": "Learned potentials made this structure. NEP89 quenched the two films, and PET-MAD relaxed them, and then, with every mass set to 25 u, melted the middle of the stack at 5000 K, held it at 3200 K for 4.5 ps, cooled it to 1400 K in 9 ps and then to 100 K, and relaxed it. r²SCAN in our DFT code at 500 eV (PAW, Γ point, dipole correction) then relaxed it for up to 12 steps, towards 0.12 eV/Å. Atoms tagged 0 stayed where the potentials put them, and those tagged 2 moved as one body. The undoped stacks' and crystalline oxides' values were calculated beforehand in our DFT code, with the same PAW files. A threshold shift is the vacuum step of a blank, which is the same stack with a layer of HfO₂, less this stack's. The learned potential is poor for open 4f shells, so it melted Y in place of Dy, and only the DFT relaxation tells the two apart. There Dy is trivalent, with its 4f electrons held in the core, so their levels are left out of the gap.", "check_against_measurements": "This method missed its check: for six elements, differences between mean shifts were 0.32 V off, where 0.25 was allowed and predicting no change gives 0.44. That supports a large change's direction, and not its size. The other quantities are unchecked. Measured with Dy alone, in other stacks: about −0.25 V from a 1 nm cap, of which an unknown share reached the interface (Van Elshocht et al., Journal of Vacuum Science and Technology B 27, 209, 2009). No measured shift was compared for V.", "limits": "There is no silicon channel, gate metal or fixed charge, and the layer was put at the interface by hand. The potentials have no explicit long-range electrostatics. PET-MAD's energies favour large dipoles more than r²SCAN's do, so it probably exaggerates differences between layers. The slab's free faces can set its gap. The melt's height is fixed by an assumed volume for each oxide, which the added thickness mostly repeats.", "note": "This is one small glass. Its step scatters from glass to glass by 0.6 to 1.2 V, depending on the layer, so only the mean of many is a prediction. A state's shares are as our DFT code divides it among the atoms, and another division would give other shares.", "caution": "Some of these results are doubtful; see the notes after them.", "zero_of_the_shifts": "The blank only adds HfO₂ to HfO₂, which should shift nothing, yet its vacuum step lies 0.26 ± 0.05 V from that of the stack with no layer, for an unknown cause. So the zero of these shifts is unsure by about that much, and those from the blank were mostly more negative than the measured ones.", "threshold_shift_of_all_cells_V": {"mean": -0.297, "standard_error": 0.083, "cells": 126, "mean_from_the_stack_with_no_layer": -0.037}, "r2SCAN": {"vacuum_step_hafnia_less_silica_eV": -1.835, "slab_gap_eV": 1.742, "highest_filled_state_shares": {"Si": 0.04, "O": 0.95, "Hf": 0.0, "Dy": 0.01, "V": 0.0}, "lowest_empty_state_shares": {"Si": 0.0, "O": 0.25, "Hf": 0.02, "Dy": 0.0, "V": 0.73}, "threshold_shift_V": 0.362, "largest_force_left_eV_per_angstrom": 0.062, "dopants": {"Dy": {"effective_coordination_number": 5.36, "oxygen_bond_angstrom": 2.24, "share_of_its_oxygens_on_Si": 0.2, "share_of_its_oxygens_on_Hf": 0.75}, "V": {"effective_coordination_number": 3.94, "oxygen_bond_angstrom": 1.715, "share_of_its_oxygens_on_Si": 0.06, "share_of_its_oxygens_on_Hf": 0.75}}, "Si_O_Si_bridges": 44, "oxygens_on_one_Si": 8, "O_O_bonds": 0}, "structure_from_the_learned_potentials": {"cell_angstrom": [10.5, 10.5, 30.0], "elements": "Si Si O O O O O Si O O Si O O O Si O O O Si O O Si Si O O O O Si O O O O Si O Si O Si O Si O O O O O Si O Si Si Si O O Si Si O O O O O O Si O O O O O Si O Si Si O Si O O O O Hf O Hf Hf Hf O O O O O O Hf Hf Hf O O O Hf Hf Hf O O O O O Hf O O O O Hf Hf O O Hf O Hf O O O Hf Hf O O O Hf Hf O O Hf O Hf Hf O Hf O Hf O O O O O O O O O O O O O Dy O O O O O Dy V O O O O V O Dy V O O Dy O O V O", "tags": "000111010100000011001001000110110001111011011111100000000101101100010110222122122112112112122112112122221111222212121212121111222122111111112222111111111111111111111111", "positions_angstrom": [[7.484, 8.54, 6.399], [7.099, 0.85, 6.388], [1.597, 6.34, 6.057], [5.888, 2.136, 11.705], [3.901, 5.856, 11.098], [8.135, 0.732, 11.614], [4.735, 9.194, 9.066], [4.093, 10.083, 11.205], [6.748, 2.186, 5.521], [10.49, 10.35, 11.703], [2.865, 2.581, 6.524], [6.34, 3.605, 7.632], [8.898, 7.745, 6.446], [1.711, 3.65, 6.087], [1.023, 4.974, 6.698], [5.766, 0.5, 7.287], [2.089, 4.758, 12.869], [6.238, 7.118, 10.797], [5.43, 6.338, 6.163], [4.28, 2.982, 5.884], [4.024, 0.995, 10.328], [6.027, 9.98, 8.538], [9.657, 0.68, 8.218], [7.896, 2.825, 10.158], [5.428, 6.012, 7.778], [2.886, 7.628, 8.014], [1.308, 4.886, 8.3], [2.549, 4.977, 11.317], [8.222, 8.702, 11.415], [9.919, 5.189, 6.507], [6.628, 0.496, 9.624], [1.439, 5.603, 15.556], [6.574, 5.019, 8.415], [10.076, 2.051, 9.012], [5.82, 3.424, 6.091], [1.374, 5.898, 10.641], [7.036, 1.575, 10.777], [9.364, 2.113, 17.605], [2.319, 4.724, 14.514], [6.456, 7.503, 5.733], [1.614, 1.353, 10.29], [9.739, 4.631, 9.846], [7.07, 8.876, 7.947], [4.83, 9.473, 15.488], [5.518, 5.709, 11.069], [6.128, 4.757, 9.93], [6.678, 8.312, 11.807], [0.752, 1.307, 11.674], [9.053, 10.048, 11.01], [3.097, 2.569, 8.124], [2.08, 8.963, 5.928], [1.762, 10.338, 6.758], [2.645, 7.499, 6.409], [8.332, 1.097, 7.408], [2.472, 10.2, 8.202], [7.482, 9.965, 5.587], [10.321, 6.966, 8.457], [2.933, 9.055, 10.559], [4.007, 6.961, 5.72], [0.406, 5.668, 9.378], [1.626, 1.446, 13.005], [2.395, 1.121, 6.003], [9.343, 10.084, 9.387], [2.927, 3.538, 10.61], [0.201, 0.15, 7.087], [9.241, 6.435, 7.336], [7.943, 5.784, 8.027], [9.492, 3.048, 10.146], [3.154, 8.936, 8.936], [7.258, 0.825, 19.227], [2.935, 2.119, 9.756], [5.884, 4.93, 5.435], [5.626, 4.286, 22.548], [5.628, 7.787, 22.542], [8.154, 0.793, 22.743], [8.086, 5.994, 19.407], [8.151, 7.791, 22.74], [4.37, 0.786, 24.126], [5.485, 0.87, 20.355], [9.619, 4.289, 24.138], [2.9, 7.783, 22.733], [1.541, 6.037, 20.782], [4.356, 2.574, 20.335], [0.379, 0.799, 22.544], [1.474, 9.642, 20.886], [6.649, 4.421, 18.961], [4.371, 4.284, 24.131], [5.016, 0.786, 16.585], [0.157, 7.89, 20.373], [5.659, 2.538, 24.506], [0.895, 0.631, 18.584], [0.375, 4.287, 22.555], [9.62, 7.79, 24.127], [5.46, 6.26, 14.235], [7.884, 2.752, 18.993], [3.22, 2.532, 24.56], [9.161, 9.913, 17.37], [6.794, 9.332, 20.811], [0.411, 9.541, 24.489], [6.343, 4.522, 15.08], [1.788, 9.537, 23.022], [0.377, 7.785, 22.544], [2.904, 0.79, 22.735], [3.221, 9.534, 24.547], [4.032, 8.05, 17.883], [7.931, 9.393, 19.014], [5.348, 4.227, 20.502], [3.806, 7.458, 13.892], [8.47, 6.045, 24.559], [9.623, 0.791, 24.129], [5.63, 0.797, 22.546], [1.784, 2.537, 23.034], [1.861, 3.238, 15.142], [5.659, 9.538, 24.493], [6.819, 2.653, 20.883], [7.036, 6.039, 23.031], [0.235, 0.904, 20.535], [8.151, 4.29, 22.752], [7.206, 2.173, 14.44], [3.221, 6.04, 24.557], [5.314, 7.814, 20.527], [7.038, 9.541, 23.03], [1.432, 7.975, 18.84], [3.695, 10.239, 12.801], [2.272, 1.255, 14.874], [6.579, 2.376, 17.06], [4.368, 7.784, 24.121], [1.783, 6.034, 23.034], [8.472, 9.54, 24.558], [0.268, 4.27, 20.334], [0.41, 6.041, 24.505], [7.035, 2.541, 23.036], [4.256, 9.478, 20.443], [6.487, 9.67, 17.258], [4.328, 6.016, 20.048], [4.67, 0.624, 18.556], [6.766, 6.117, 20.959], [6.513, 7.722, 13.304], [2.226, 9.535, 14.785], [9.093, 7.659, 18.92], [8.472, 2.539, 24.565], [5.659, 6.038, 24.498], [0.411, 2.536, 24.508], [2.9, 4.286, 22.749], [5.979, 6.994, 16.108], [2.764, 9.865, 18.765], [1.428, 2.564, 20.928], [4.296, 1.748, 14.892], [9.538, 5.984, 20.759], [5.853, 5.116, 12.55], [1.356, 4.421, 18.59], [5.362, 3.058, 13.473], [7.336, 3.263, 15.682], [9.468, 2.486, 20.293], [5.604, 9.502, 11.496], [9.222, 4.473, 18.713], [0.42, 1.007, 15.768], [10.216, 0.698, 17.259], [9.483, 9.742, 20.292], [2.57, 6.197, 18.767], [3.691, 9.116, 14.182], [10.242, 2.604, 11.524], [3.933, 4.877, 14.596], [0.324, 4.044, 16.669], [3.025, 0.576, 16.755], [8.848, 3.988, 15.829], [5.609, 8.182, 17.214], [6.515, 7.64, 18.758]]}, "structure_after_r2SCAN": {"cell_angstrom": [10.5, 10.5, 30.0], "elements": "Si Si O O O O O Si O O Si O O O Si O O O Si O O Si Si O O O O Si O O O O Si O Si O Si O Si O O O O O Si O Si Si Si O O Si Si O O O O O O Si O O O O O Si O Si Si O Si O O O O Hf O Hf Hf Hf O O O O O O Hf Hf Hf O O O Hf Hf Hf O O O O O Hf O O O O Hf Hf O O Hf O Hf O O O Hf Hf O O O Hf Hf O O Hf O Hf Hf O Hf O Hf O O O O O O O O O O O O O Dy O O O O O Dy V O O O O V O Dy V O O Dy O O V O", "tags": "000111010100000011001001000110110001111011011111100000000101101100010110222122122112112112122112112122221111222212121212121111222122111111112222111111111111111111111111", "positions_angstrom": [[7.484, 8.54, 6.399], [7.099, 0.85, 6.388], [1.597, 6.34, 6.057], [5.893, 2.215, 11.651], [3.91, 6.025, 10.888], [8.149, 0.82, 11.591], [4.735, 9.194, 9.066], [4.091, 10.167, 11.172], [6.748, 2.186, 5.521], [10.521, 10.471, 11.731], [2.865, 2.581, 6.524], [6.34, 3.605, 7.632], [8.898, 7.745, 6.446], [1.711, 3.65, 6.087], [1.023, 4.974, 6.698], [5.766, 0.5, 7.287], [2.298, 4.893, 12.803], [6.284, 7.277, 10.75], [5.43, 6.338, 6.163], [4.28, 2.982, 5.884], [4.04, 1.058, 10.284], [6.027, 9.98, 8.538], [9.657, 0.68, 8.218], [7.882, 2.861, 10.084], [5.428, 6.012, 7.778], [2.886, 7.628, 8.014], [1.308, 4.886, 8.3], [2.623, 5.088, 11.22], [8.265, 8.805, 11.448], [9.919, 5.189, 6.507], [6.639, 0.5, 9.616], [1.531, 6.003, 15.329], [6.574, 5.019, 8.415], [10.076, 2.051, 9.012], [5.82, 3.424, 6.091], [1.364, 5.939, 10.625], [7.034, 1.62, 10.733], [9.492, 2.757, 17.389], [2.429, 5.001, 14.445], [6.456, 7.503, 5.733], [1.634, 1.461, 10.296], [9.728, 4.658, 9.816], [7.07, 8.876, 7.947], [4.923, 9.814, 15.49], [5.522, 5.891, 10.99], [6.172, 4.85, 9.954], [6.708, 8.455, 11.783], [0.763, 1.434, 11.669], [9.095, 10.137, 11.027], [3.097, 2.569, 8.124], [2.08, 8.963, 5.928], [1.762, 10.338, 6.758], [2.645, 7.499, 6.409], [8.332, 1.097, 7.408], [2.472, 10.2, 8.202], [7.482, 9.965, 5.587], [10.321, 6.966, 8.457], [2.94, 9.11, 10.563], [4.007, 6.961, 5.72], [0.403, 5.68, 9.365], [1.662, 1.661, 12.972], [2.395, 1.121, 6.003], [9.375, 10.101, 9.406], [2.998, 3.631, 10.563], [0.201, 0.15, 7.087], [9.241, 6.435, 7.336], [7.943, 5.784, 8.027], [9.477, 3.08, 10.107], [3.154, 8.936, 8.936], [7.34, 1.5, 19.112], [2.961, 2.193, 9.745], [5.884, 4.93, 5.435], [5.71, 4.998, 22.404], [5.712, 8.499, 22.397], [8.238, 1.505, 22.598], [8.169, 6.672, 19.234], [8.235, 8.503, 22.595], [4.454, 1.498, 23.981], [5.569, 1.583, 20.224], [9.703, 5.001, 23.993], [2.984, 8.495, 22.588], [1.62, 6.748, 20.668], [4.454, 3.284, 20.236], [0.463, 1.511, 22.4], [1.572, 10.348, 20.739], [6.739, 5.08, 18.79], [4.455, 4.996, 23.987], [5.135, 1.286, 16.507], [0.222, 8.589, 20.236], [5.744, 3.25, 24.361], [0.989, 1.284, 18.438], [0.459, 4.999, 22.41], [9.704, 8.502, 23.982], [5.503, 6.511, 14.254], [7.969, 3.411, 18.806], [3.304, 3.244, 24.416], [9.19, 10.545, 17.268], [6.894, 10.015, 20.692], [0.495, 10.253, 24.344], [6.513, 4.863, 14.956], [1.872, 10.249, 22.877], [0.462, 8.497, 22.399], [2.988, 1.502, 22.591], [3.305, 10.246, 24.402], [4.129, 8.631, 17.863], [7.973, 10.05, 18.888], [5.463, 4.925, 20.362], [3.817, 7.715, 13.974], [8.554, 6.757, 24.415], [9.707, 1.502, 23.985], [5.714, 1.509, 22.402], [1.868, 3.249, 22.89], [1.911, 3.578, 15.161], [5.743, 10.25, 24.349], [6.932, 3.361, 20.73], [7.12, 6.751, 22.886], [0.321, 1.585, 20.388], [8.235, 5.002, 22.607], [7.335, 2.496, 14.279], [3.305, 6.751, 24.413], [5.424, 8.496, 20.37], [7.122, 10.253, 22.885], [1.503, 8.645, 18.716], [3.689, 10.396, 12.762], [2.342, 1.615, 14.824], [6.783, 2.904, 16.913], [4.452, 8.496, 23.976], [1.867, 6.746, 22.889], [8.556, 10.252, 24.413], [0.339, 4.936, 20.185], [0.494, 6.753, 24.361], [7.12, 3.252, 22.892], [4.376, 10.175, 20.302], [6.536, 10.277, 17.176], [4.417, 6.698, 19.986], [4.721, 1.386, 18.434], [6.874, 6.8, 20.808], [6.539, 7.925, 13.297], [2.284, 9.825, 14.827], [9.18, 8.353, 18.816], [8.556, 3.251, 24.42], [5.743, 6.75, 24.353], [0.496, 3.248, 24.364], [2.984, 4.998, 22.604], [5.967, 7.388, 16.122], [2.844, 10.493, 18.683], [1.504, 3.26, 20.786], [4.373, 2.078, 14.757], [9.618, 6.635, 20.584], [5.766, 5.382, 12.513], [1.438, 5.105, 18.483], [5.486, 3.312, 13.352], [7.574, 3.633, 15.475], [9.57, 3.176, 20.085], [5.601, 9.613, 11.494], [9.303, 5.157, 18.47], [0.461, 1.314, 15.61], [10.292, 1.275, 17.128], [9.568, 10.442, 20.156], [2.655, 6.856, 18.728], [3.716, 9.376, 14.194], [10.214, 2.686, 11.504], [4.033, 5.112, 14.637], [0.372, 4.661, 16.579], [3.134, 0.963, 16.646], [9.063, 4.409, 15.428], [5.609, 8.756, 17.015], [6.62, 8.293, 18.622]]}, "notes_on_the_results": {"known_limit": "Where our DFT code holds a lanthanide's 4f shell in the core, it uses pslibrary's PAW files with an added f projector. That projector was set by agreement with VASP, so a repeat in VASP isn't wholly independent. "}, "run_times": ["melt and quench of 2 cells with the learned potential PET-MAD, 64 runs (168 atoms): 2,543 to 5,725 s each on 4 vCPUs (AMD EPYC, Intel Xeon).", "r²SCAN relaxation in our DFT code, 128 runs (168 atoms): 115 to 1,198 s each on 16 vCPUs (AMD EPYC, Intel Xeon).", "HSE06 single point in our DFT code, 4 runs (168 atoms): 693 to 1,513 s each on 16 vCPUs (AMD EPYC, Intel Xeon)."]}